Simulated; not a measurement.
{"formula": "Ba3Nb2O2(PO4)4", "space_group": "P-1", "property": "effective masses", "method": {"name": "r²SCAN without spin–orbit coupling or phonons, as the bare bands' conductivity masses, averaged over each edge's carriers at 300 K", "program": "The DFT code and BoltzTraP2 26.3.1"}, "notes": ["A carrier's mass is the harmonic mean over directions.", "The distance to the next band is the least at one k-point, among the states within 0.1 eV of the edge.", "Values are capped at 50 mₑ. A heavier mass is only rough, and the interpolation's noise can make it far too light.", "Coordinates of k are in the reciprocal axes of the conventional cell.", "The remaining notes are on the crystal's structure and ground state.", "In a wide-gap oxide of Ti, V, Nb, Ta, Mo or W, the gap in r²SCAN is typically 0 to 15% below the measured edge of absorption, by our tests."], "caution": "Some of these results are doubtful; see the notes after them.", "structure": {"cell": {"a": 4.943, "b": 8.986, "c": 9.564, "alpha": 87.42, "beta": 79.97, "gamma": 78.92}, "sites": [["Ba", "1a", 0, 0, 0], ["Ba", "2i", 0.5056, 0.7706, 0.4067], ["Nb", "2i", 0.2339, 0.6162, 0.7714], ["P", "2i", 0.2034, 0.6306, 0.1396], ["P", "2i", 0.3188, 0.1232, 0.2793], ["O", "2i", 0.034, 0.7525, 0.2406], ["O", "2i", 0.0462, 0.1871, 0.2169], ["O", "2i", 0.0652, 0.4902, 0.1396], ["O", "2i", 0.249, 0.0676, 0.4304], ["O", "2i", 0.232, 0.5691, 0.5956], ["O", "2i", 0.2558, 0.6919, 0.9878], ["O", "2i", 0.4677, 0.2608, 0.2865], ["O", "2i", 0.4881, 0.5718, 0.1913], ["O", "2i", 0.4935, 0.0011, 0.1797]], "relaxed_in": "r²SCAN", "starting_structure": "a measured one from the Crystallography Open Database"}, "values": {"electron_mass_mₑ": 11, "electron_masses_by_direction_mₑ": {"along a": 3.8, "normal to the ac plane": "over 50", "normal to the ab plane": "over 50"}, "electron_density_of_states_mass_mₑ": 14, "effective_density_of_conduction_states_at_300_K_per_cm3": 1.4e+21, "conduction_bottom_at": "zone-boundary point k = (0, 0, 0.5)", "distance_to_the_next_conduction_band_eV": 0.0, "hole_mass_mₑ": 3.9, "hole_masses_by_direction_mₑ": {"at 41° from the normal to the ab plane": 2.8, "at 41° from a": 3.0, "at 20° from b": 14}, "hole_density_of_states_mass_mₑ": 3.8, "effective_density_of_valence_states_at_300_K_per_cm3": 1.9e+20, "valence_top_at": "zone-boundary point k = (0, 0.5, 0)", "distance_to_the_next_valence_band_eV": 0.13}, "ground_state": {"method": "r²SCAN", "program": "dft", "energy_above_hull_meV_per_atom": 0, "magnetic_order": "none"}, "notes_on_the_results": {"notes": ["The conduction band comes within 0.02 eV of its bottom at the zone-boundary point k = (0, 0.5, 0) too.", "Electrons, whose edge lies at the zone-boundary point k = (0, 0, 0.5): 3.80 mₑ along a, 84 normal to the ac plane and 640 normal to the ab plane, with a harmonic mean of 10.9. Their band comes within 0.02 eV of that edge at the zone-boundary point k = (0, 0.5, 0), where the gap counts as direct. Their density-of-states mass, with all bands and valleys, is 14.4 mₑ. At the edge's own wavevector, the next band lies 0.01 eV higher. Among the states within 0.1 eV of the edge, that vertical distance falls to zero."], "on_the_method": {"known_error": "We have no test on bands as narrow as its electrons' and holes', whose masses depend strongly on the functional, and whose real carriers often hop as small polarons."}}, "run_times": {"this_property": ["r²SCAN single point with band energies, 5 runs (27 atoms, 24 k-points): from 7 s (bands at 7 k-points) to 32 s (bands at 320 k-points) on 16 vCPUs (AMD EPYC), summing to 1.9 min.", "r²SCAN single point with band energies (27 atoms, 24 k-points, bands at 1 k-point): 16 s on 4 vCPUs (AMD EPYC).", "BoltzTraP2, band interpolation and Boltzmann transport (27 atoms, 7 bands, 345 irreducible k-points): 5 s on 4 vCPUs (AMD EPYC).", "Together these used 31 vCPU-minutes."]}}